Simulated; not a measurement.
{"formula": "BaSr", "space_group": "P-6m2", "property": "orbital make-up of the electronic states", "method": {"name": "r²SCAN, with Löwdin's projections of the states", "program": "our DFT code", "known_error": "In our tests on 61 crystals, our DFT code and VASP agreed within 0.05 eV on a centre and 1 point on a share nine times in ten, but another choice of orbitals often changes a share by 10 to 60% of itself, and typically moves a centre by 0.1 eV, or by 0.3 for an early metal's d and 0.7 for a metal's p."}, "notes": ["Our DFT code projects the states on free atoms' orbitals, made orthogonal by Löwdin's method, and our own script averages over energy, so counts and shares are approximate."], "caution": "The crystal's structure or ground state is in some doubt; see the notes after the results.", "values": {"filled_shells": null, "shares_at_the_fermi_level_percent": null}, "structure": {"cell": {"a": 4.445, "c": 7.204}, "sites": [["Ba", "1a", 0, 0, 0], ["Sr", "1d", "1/3", "2/3", 0.5]], "relaxed_in": "r²SCAN", "starting_structure": "a calculated one from the Open Quantum Materials Database"}, "ground_state": {"method": "r²SCAN", "program": "our DFT code", "energy_above_hull_meV_per_atom": 0, "magnetic_order": "ferromagnetic", "kind_of_order_is_decided_in_this_method": false}, "notes_on_the_results": {"notes": ["A run for this analysis departs from the ground state's: the energy differs by over 25 meV per atom. So one of the two isn't converged, or they are in different states. For that reason its figures, which follow, don't count as the crystal's values. Filled states per atom, of the shells that this analysis covers, with their centre, and in brackets their mean energies around the 10% and the 90% mark: Ba 5p, 6.0 electrons at −14.70 eV (−14.86 to −14.59). Energies are from the Fermi level, and states are counted down to −17 eV. A shell may have gaps between its marks, and a little weight in a distant band can pull either one far out.", "A run for this analysis departs from the ground state's: the energy differs by over 25 meV per atom. So one of the two isn't converged, or they are in different states. For that reason its figures, which follow, don't count as the crystal's values. States at the Fermi level, per eV and per atom of each element: Ba 5d 0.579 and Sr 4d 0.373. So the states there are 55% Ba 5d, 35% Sr 4d and 10% in other orbitals. The d shells of Ba and Sr are wide enough to take in part of their neighbours' states, so their shares can be too high. All the states, of both spins, per eV and atom: 0.527 at the Fermi level. Below it they average 1.229 over 0.3 eV and 0.976 over 1.5 eV, and above it 1.948 and 1.820. Averaged over about 0.1 eV, the curve that gives those means has 1.252 at its own Fermi level, so the figures at the Fermi level depend much on how the states are smeared and sampled. Within 1.5 eV of the Fermi level, and averaged over about 0.1 eV, that density is highest (2.80) at +0.30 eV, and stays above half of that from +0.08 to +0.72 eV. It is lowest (0.54) at the lower end of that range.", "The remaining notes are on the crystal's structure and ground state.", "DFT often gives a metal weak moments that the real one lacks, so this one's may not be real."]}, "run_times": {"this_property": ["Our DFT code, r²SCAN single point with density of states, 8 runs (2 atoms, 2,601-point k-mesh for the density of states, spin-polarised): from 74 s (405 k-points) to 3.0 min (1,568 k-points) on 4 vCPUs (AMD EPYC), summing to 16 min.", "Of these, the runs added for the analysis of the shells (methods run: r²SCAN) used 33 vCPU-minutes.", "Of these, the runs added for the analysis of the Fermi level (methods run: r²SCAN) used 33 vCPU-minutes.", "A calculation may also rest on runs that weren't added for it."]}}